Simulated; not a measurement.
{"formula": "Sn3AsSCl", "space_group": "P2_1/m", "property": "electric field gradients and quadrupole couplings", "method": {"name": "r²SCAN+rVV10", "program": "dft", "known_error": "These runs use's own PAW data, which differ from the ground state's."}, "notes": ["The gradients are for atoms at rest. Vzz is the tensor's principal value of largest size. A coupling is the size of eQVzz/h, for the isotope's tabulated quadrupole moment Q (Stone, IAEA, INDC(NDS)-0833, 2021). A site's number counts its element's sites in the structure's order.", "Spin–orbit coupling is left out, which can move the gradients at and beside Sn. In our tests it moved some heavy elements' by next to nothing, and Bi's in Bi₂Se₃ by over half."], "caution": "Some of these results are doubtful; see the notes after them.", "structure": {"cell": {"a": 8.516, "b": 4.156, "c": 8.958, "beta": 97.77}, "sites": [["Sn", "2e", 0.0175, 0.25, 0.3664], ["Sn", "2e", 0.2177, 0.25, 0.0107], ["Sn", "2e", 0.5645, 0.25, 0.6964], ["As", "2e", 0.9374, 0.25, 0.8273], ["S", "2e", 0.333, 0.25, 0.4563], ["Cl", "2e", 0.6865, 0.25, 0.1893]], "relaxed_in": "r²SCAN+rVV10", "starting_structure": "a calculated one from the Alexandria database"}, "values": {"sites": {"Sn1": {"Vzz_1e21_V_per_m2": 22.2, "asymmetry": 0.35}, "Sn2": {"Vzz_1e21_V_per_m2": -26.8, "asymmetry": 0.13}, "Sn3": {"Vzz_1e21_V_per_m2": -10.5, "asymmetry": 0.59}, "As": {"Vzz_1e21_V_per_m2": 3.62, "asymmetry": 0.59, "isotope": "75As", "quadrupole_coupling_size_MHz": 27.2, "highest_NQR_line_MHz": 14.4}, "S": {"Vzz_1e21_V_per_m2": 2.89, "asymmetry": 0.89, "isotope": "33S", "quadrupole_coupling_size_MHz": 4.84, "highest_NQR_line_MHz": 2.73}, "Cl": {"Vzz_1e21_V_per_m2": -4.14, "asymmetry": 0.15, "Vzz_axis": "at 77° to its shortest bond (to Sn)", "isotope": "35Cl", "quadrupole_coupling_size_MHz": 8.17, "highest_NQR_line_MHz": 4.1}}}, "ground_state": {"method": "r²SCAN+rVV10", "program": "dft", "energy_above_hull_meV_per_atom": 58, "magnetic_order": "none"}, "notes_on_the_results": {"notes": ["By Löwdin's projections in the DFT code, Cl's p orbital along the axis of Vzz holds 1.86 electrons, and the two across it 1.79 each on average. These counts move charge from anions to cations, so they compare only between sites with like neighbours, and to about 0.03 electron. In our tests an imbalance of under 0.2 electron followed the gradient poorly.", "At Sn1, Sn2, Sn3, As and S, a coarser mesh of k-points may change the gradient by up to a quarter, or by 0.04 × 10²¹ V/m² where it is small.", "Where the asymmetry is near 1, Vzz's sign and axis say little.", "The remaining notes are on the crystal's structure and ground state.", "The ground state's bands, in r²SCAN+rVV10, touch or overlap only slightly, and that functional can close a real gap."]}, "run_times": {"this_property": ["r²SCAN+rVV10 single point with electric field gradients (12 atoms, 576 k-points): 34 s on 4 vCPUs (AMD EPYC).", "r²SCAN+rVV10 single point with electric field gradients on a coarser k-mesh as a check (12 atoms, 300 k-points): 74 s on 4 vCPUs (Intel Xeon).", "r²SCAN+rVV10 single point (12 atoms, 140 k-points): 21 s on 16 vCPUs (Intel Xeon).", "Together these used 13 vCPU-minutes."]}}